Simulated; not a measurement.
{"title": "SnH₄(g) + H* → SnH₃* + H₂(g), at a surface Si atom on H-covered Si(111)", "sort": "exchange with a surface group", "process": "epitaxy on Si from the vapour, or its doping, pretreatment or contamination", "equation": "SnH₄(g) + H* → SnH₃* + H₂(g)", "surface": "H-covered Si(111): unreconstructed. Each dangling bond bears H. The site is a surface Si atom. In the equation, * marks a group on the surface.", "molecules": ["stannane"], "series": [{"series": "exchange with a surface group, as the reaction changes (crystal: Si; face: (111); cover of the other sites: H; at a surface Si atom)", "what_changes": "the reaction", "here": "SnH₄(g) + H* → SnH₃* + H₂(g)"}, {"series": "exchange with a surface group, as the face changes (reaction: SnH₄(g) + H* → SnH₃* + H₂(g); crystal: Si; cover of the other sites: H)", "what_changes": "the face", "here": "(111), at a surface Si atom"}, {"series": "exchange with a surface group, as the crystal changes (reaction: SnH₄(g) + H* → SnH₃* + H₂(g); face: (111); cover of the other sites: H)", "what_changes": "the crystal", "here": "Si, at a surface Si atom"}], "method": {"slab": "The slab has 8 atomic layers, and was built at the bulk's r²SCAN+rVV10 lattice constants. Its lowest two layers are held, as is the underside's ending of H. The top's reconstruction and cover were chosen, and weren't tested against others. For this record DFT relaxed all but the 27 held atoms of the slab's 90 (Si₇₂H₁₈), in a periodic cell of 11.53 by 11.53 Å at 120° (1.15 nm²) that is 30 Å high. Any DFT that went into making the slab beforehand, as for its lattice constants, was done in our DFT code, another plane-wave PAW code.", "dft": "Plane-wave PAW DFT in VASP 6.6.1, with a cutoff of 500 eV, a 2×2 mesh of k-points shifted from Γ by 0.5 and 0.5 of a step, Gaussian smearing of 0.02 eV and a dipole correction. Each gas is one molecule in a box, at the same cutoff. The PAW datasets are VASP's H_GW, Si and Sn_d, whose projectors are applied in real space on slabs. Structures were converged on r²SCAN+rVV10's own forces, to 0.03 eV/Å unless a doubt says otherwise, by our optimiser, in which a learned potential only chooses the next point. Each energy is then a single point from a fresh start, with its total moment held at a whole number. Where a closed shell on a slab had orbitals that polarise easily, or a narrow gap, a start with opposed moments was tried too, and a triplet if that won, if the gap was narrow or, in r²SCAN+rVV10, if one atom had filled and empty levels close together. A molecule with a small gap was tried at other total moments. Other methods began from r²SCAN+rVV10's moments, and on a slab kept an open shell's total. The lowest state is given, and that search can miss a lower one. The values in HSE06-D3(BJ), rev-vdW-DF2 and RPBE are such single points on r²SCAN+rVV10's structures, and not those methods' own minima or saddles. RPBE has no dispersion term, so can put a state that dispersion binds, as it does a large adsorbed molecule, far too high. Short launches in RPBE start each run, seed its spins, and print the charges of r²SCAN+rVV10's orbitals, which they then hold still. Their energies and forces, of which VASP can warn, aren't used.", "search": "Paths were searched with the potential PET-MAD (PET-MAD-S 1.6, learned from r²SCAN without spin), with D3(BJ) added. From 2 choices of reacting atoms it relaxed 112 poses with the bonds half made, tried to climb from 17 of them to saddles, and drove the bonds from 10 other starts, and found 9 paths, repeats included. The choices were of these sorts: the two bonds swap partners; the molecule's Sn atom gives one of its own H atoms to the leaving group, and takes the surface's. 3 of the lowest paths were then tried in DFT. The record gives one that runs downhill from the gas if there is one, and otherwise the lowest, preferring those without side reactions. Each saddle has a negative curvature in DFT, and was followed down on both sides. A lower path, or another reaction altogether, may exist. Any barrier between the gas and the path's start wasn't searched for in DFT.", "clusters": "A value “on a cluster” is the slab's in HSE06-D3(BJ), plus the named method's less HSE06-D3(BJ)'s on H14Si4Sn, which is cut from each structure around the reacting atoms, with H on its 9 cut bonds. A gas is its own cluster. Those runs are PySCF's, all-electron and scalar-relativistic (X2C), with density fitting and no counterpoise correction. The functionals are in x2c-TZVPPall with added diffuse functions, and the VV10 and rVV10 terms are evaluated on densities that were converged without them. CCSD(T) is on restricted Hartree–Fock orbitals in x2c-TZVPPall, with a frozen core, and without the empty natural orbitals that MP2 and HSE06 hardly fill. MP2 adds those orbitals and the step to x2c-QZVPPall with diffuse functions, without extrapolating. Whatever the cluster leaves out, such as most of a molecule's binding by dispersion, stays the hybrid's. As a test of the cut, the change from r²SCAN+rVV10 to HSE06-D3(BJ) in the barrier differs by 0.01 eV between cluster and slab, or 1% of that value. In six other cases, ωB97M-V's values on a cluster lay a mean 0.07 eV (6%) from its values on the whole slab in our DFT code, mostly binding more, and 0.19 eV (25%) for one adsorption.", "zero_point_terms": "They are harmonic, from the vibrations of 10 atoms at and around the reacting bonds, with all the others held. Each is for r²SCAN+rVV10's own states, and needn't suit a method whose value is between others. DFT's are from central differences of 0.03 Å, which soften the turning of an X–H, so that a free H₂'s or HF's reads up to about 200i cm⁻¹. "}, "known_errors": ["This sort of step hasn't been checked against measurements. Where 17 of our saddles' energies from the gas were set against experiments, mostly for small molecules on silicon and metals, r²SCAN+rVV10 was off by 0.38 eV on average (70% of their mean size), and too low in 16. On the same structures the error was 0.30 eV (55%) in rev-vdW-DF2, 0.28 eV (51%) in RPBE. These checks, and any counts of repeated searches, are from calculations in our DFT code, another code. On our DFT code's structures for 81 cases, VASP's barriers and energies differed from that code's by a mean 0.016 eV in r²SCAN+rVV10 (1.4% of their mean size), by 0.009 eV or less in HSE06-D3(BJ) and RPBE (under 1%), and by 0.031 eV in rev-vdW-DF2 (3%). In the 38 quickest of 64 cases that were repeated whole, r²SCAN+rVV10's values differed by a median 0.013 eV (1%). But three of those searches ended with another path or site, and had values up to fourfold, or 1.5 eV, apart.", "In 94 random steps of this kind, a second search with two to four times the tries found a path more than 0.1 eV lower, or one with no barrier, in 6, where barriers averaged 1.0 eV. Six slower ones hadn't ended, and neither search can find a mechanism that wasn't among its routes.", "In our DFT code, a finer k-mesh moved barriers and reaction energies by under 0.01 eV on average (under 1%), and by 0.17 eV at most.", "Energies are electronic ones, extrapolated to no smearing, with no zero-point, thermal or entropy terms and no spin–orbit coupling. They hold for this slab and coverage, and the slab's size wasn't varied for this case."], "reacting_bonds": {"site_and_mechanism": "the molecule's Sn atom gives one of its own H atoms to the leaving group, and takes the surface's", "bonds_to_form": ["Sn91–Si5", "Sn91–H89", "H93–H92"], "bonds_to_break": ["Sn91–H92", "Sn91–H93", "Si5–H89"]}, "outcome": "Three saddles were found on the path.", "values": [{"quantity": "barrier", "definition": "The energy of saddle 1 less that of the path's start. It's the path's largest rise from a minimum to a later saddle.", "eV": {"r²SCAN+rVV10": 1.99, "CCSD(T) on a cluster": 2.13, "HSE06-D3(BJ)": 2.09, "rev-vdW-DF2": 1.84, "RPBE": 1.91, "ωB97M-V on a cluster": 2.24}, "agreement": "The slab's 3 methods with dispersion span 0.25 eV, or 13% of r²SCAN+rVV10's value.", "zero_point_term_to_add_eV": {"r²SCAN+rVV10": -0.1}}, {"quantity": "saddle's energy from the gas", "definition": "The energy of saddle 1 less that of the reactants apart. It's negative where the saddle lies below the gas's level.", "eV": {"r²SCAN+rVV10": 1.84, "CCSD(T) on a cluster": 1.91, "HSE06-D3(BJ)": 1.84, "rev-vdW-DF2": 1.67, "RPBE": 2.0, "ωB97M-V on a cluster": 2.02}, "agreement": "The slab's 3 methods with dispersion agree on the sign, and span 0.17 eV, or 9% of r²SCAN+rVV10's value. RPBE, without dispersion, has the same sign as r²SCAN+rVV10.", "zero_point_term_to_add_eV": {"r²SCAN+rVV10": -0.08}}, {"quantity": "reverse barrier", "definition": "The energy of saddle 1 less that of the path's end. It's the largest such rise on the way back from the path's end.", "eV": {"r²SCAN+rVV10": 2.34, "CCSD(T) on a cluster": 2.47, "HSE06-D3(BJ)": 2.48, "rev-vdW-DF2": 2.22, "RPBE": 2.19, "ωB97M-V on a cluster": 2.54}, "agreement": "The slab's 3 methods with dispersion span 0.26 eV, or 11% of r²SCAN+rVV10's value.", "zero_point_term_to_add_eV": {"r²SCAN+rVV10": 0.01}}, {"quantity": "largest rise", "definition": "Each method's own largest rise from one state to a later one, between the reactants and the products, among the states that it calculated. In r²SCAN+rVV10 it's from the path's start to saddle 1.", "eV": {"r²SCAN+rVV10": 1.99, "CCSD(T) on a cluster": 2.13, "HSE06-D3(BJ)": 2.09, "rev-vdW-DF2": 1.84, "RPBE": 2.0, "ωB97M-V on a cluster": 2.24}, "agreement": "The slab's 3 methods with dispersion span 0.25 eV, or 13% of r²SCAN+rVV10's value.", "zero_point_term_to_add_eV": {"r²SCAN+rVV10": -0.1}}, {"quantity": "adsorption energy", "definition": "The energy of the path's start less that of the reactants apart. It's negative where the gas binds, before it reacts. Only places near the reacting sites were searched.", "eV": {"r²SCAN+rVV10": -0.15, "CCSD(T) on a cluster": -0.22, "HSE06-D3(BJ)": -0.25, "rev-vdW-DF2": -0.17, "RPBE": 0.09, "ωB97M-V on a cluster": -0.23}, "agreement": "The slab's 3 methods with dispersion agree on the sign, and span 0.10 eV, or 67% of r²SCAN+rVV10's value. RPBE, without dispersion, has the opposite sign to r²SCAN+rVV10.", "zero_point_term_to_add_eV": {"r²SCAN+rVV10": 0.02}}, {"quantity": "reaction energy", "definition": "The energy of the products apart less that of the reactants apart. It's negative where the step releases energy. The surface after was relaxed from this path's end, and may not be in its lowest form.", "eV": {"r²SCAN+rVV10": -0.5, "CCSD(T) on a cluster": -0.56, "HSE06-D3(BJ)": -0.64, "rev-vdW-DF2": -0.55, "RPBE": -0.19, "ωB97M-V on a cluster": -0.52}, "agreement": "The slab's 3 methods with dispersion agree on the sign, and span 0.14 eV, or 28% of r²SCAN+rVV10's value. RPBE, without dispersion, has the same sign as r²SCAN+rVV10.", "zero_point_term_to_add_eV": {"r²SCAN+rVV10": -0.09}}, {"quantity": "reaction energy before anything leaves", "definition": "The energy of the path's end less that of the reactants apart.", "eV": {"r²SCAN+rVV10": -0.5, "CCSD(T) on a cluster": -0.56, "HSE06-D3(BJ)": -0.64, "rev-vdW-DF2": -0.55, "RPBE": -0.19, "ωB97M-V on a cluster": -0.52}, "agreement": "The slab's 3 methods with dispersion agree on the sign, and span 0.14 eV, or 28% of r²SCAN+rVV10's value. RPBE, without dispersion, has the same sign as r²SCAN+rVV10.", "zero_point_term_to_add_eV": {"r²SCAN+rVV10": -0.09}}, {"quantity": "desorption energy of what leaves", "definition": "The energy of the products apart less that of the path's end. It includes the surface's relaxation afterwards, and no barrier to it was searched for.", "eV": {"r²SCAN+rVV10": 0.0, "CCSD(T) on a cluster": 0.0, "HSE06-D3(BJ)": 0.0, "rev-vdW-DF2": 0.0, "RPBE": 0.0, "ωB97M-V on a cluster": 0.0}, "agreement": "The slab's 3 methods with dispersion span 0.00 eV.", "zero_point_term_to_add_eV": {"r²SCAN+rVV10": 0.0}}], "rate_constants": {"about": "log₁₀ of rates in s⁻¹ over one saddle at one site, by harmonic transition-state theory. Each takes its method's energies, and r²SCAN+rVV10's quantum vibrations of the atoms that the zero-point terms cover, with those under 50 cm⁻¹ raised to that. The spread is that of the methods with dispersion. It isn't the whole error, since tunnelling, other paths, anharmonic motion and the other atoms' entropy are left out. None is given where a barrier is too low for the theory, or from a molecule that the method binds by under 3kT. They haven't been checked against measurements, and aren't rates of growth or etching.", "tables": [{"of": "From the gas over saddle 1. It's for a free site and an ideal gas at 1 Torr, and holds while adsorbed molecules mostly desorb again. None is given where they would mostly fill the site.", "rates": [{"celsius": 400, "log10_per_second": {"r²SCAN+rVV10": -9.0, "CCSD(T) on a cluster": -9.6, "HSE06-D3(BJ)": -9.0, "rev-vdW-DF2": -7.8, "RPBE": -10.2, "ωB97M-V on a cluster": -10.4}, "spread_in_decades": 2.6}, {"celsius": 600, "log10_per_second": {"r²SCAN+rVV10": -5.7, "CCSD(T) on a cluster": -6.2, "HSE06-D3(BJ)": -5.7, "rev-vdW-DF2": -4.8, "RPBE": -6.7, "ωB97M-V on a cluster": -6.8}, "spread_in_decades": 2.0}, {"celsius": 800, "log10_per_second": {"r²SCAN+rVV10": -3.6, "CCSD(T) on a cluster": -4.0, "HSE06-D3(BJ)": -3.6, "rev-vdW-DF2": -2.8, "RPBE": -4.4, "ωB97M-V on a cluster": -4.5}, "spread_in_decades": 1.7}, {"celsius": 1000, "log10_per_second": {"r²SCAN+rVV10": -2.1, "CCSD(T) on a cluster": -2.4, "HSE06-D3(BJ)": -2.1, "rev-vdW-DF2": -1.5, "RPBE": -2.8, "ωB97M-V on a cluster": -2.9}, "spread_in_decades": 1.4}]}, {"of": "From the path's start over saddle 1. The molecule can desorb instead, so this doesn't rank gases by how readily they react.", "rates": [{"celsius": 400, "log10_per_second": {"r²SCAN+rVV10": null, "CCSD(T) on a cluster": -2.3, "HSE06-D3(BJ)": -2.0, "rev-vdW-DF2": null, "RPBE": null, "ωB97M-V on a cluster": -3.1}}, {"celsius": 600, "log10_per_second": {"r²SCAN+rVV10": null, "CCSD(T) on a cluster": null, "HSE06-D3(BJ)": 1.5, "rev-vdW-DF2": null, "RPBE": null, "ωB97M-V on a cluster": null}}]}]}, "notes": ["Where two minima follow each other on the path, the saddle between them wasn't located. They can differ in conformation or in bonding.", "HSE06-D3(BJ)'s exact exchange is on VASP's coarser grid (PRECFOCK = Fast). "], "states": {"about": "All of these are r²SCAN+rVV10's, unless a key names another method. An atom's number is its place in the cell, and a bonded neighbour is any atom within about 1.3 times the sum of the covalent radii, which at a saddle can be a mere contact. Energies count from the surface before the step, with any arriving gas far away. An imaginary wavenumber is from DFT's curvature along a direction that the optimiser's model gave, so its size is roughly a lower limit. Stiff vibrations are the harmonic ones above 1300 cm⁻¹, of the atoms around the reacting bonds alone. A slab's gap and edges are those of the whole thin slab at its k-points, surface states and underside included, so they aren't the material's own. Those points omit Γ, so they can overstate even the slab's gap, and serve only to compare states. Where a molecule has no bound empty level, its LUMO is a state of its box. The dipole is the whole cell's, and is positive where its positive end is on top. Bader's charges are left out where their basins were doubtful, and on a slab with covalent bonds between like atoms, where their signs can mislead. Hirshfeld's are on another scale, and are usually several times smaller. ", "in_order": [{"state": "the surface before the step", "is": "a minimum", "lengths_Å": {"Si5–H89": 1.5}, "stiff_vibrations_per_cm": [2142], "bonded_neighbours_Å": {"Si5": "H89 1.50, Si18 2.35, Si17 2.35, Si14 2.35", "H89": "Si5 1.50"}, "hirshfeld_charges_e": {"Si5": 0.06, "H89": -0.07}, "gap_eV": {"r²SCAN+rVV10": 1.26, "HSE06-D3(BJ)": 1.68}, "band_edges_from_the_vacuum_eV": {"r²SCAN+rVV10": {"highest_filled": -5.0, "lowest_empty": -3.74}, "HSE06-D3(BJ)": {"highest_filled": -5.24, "lowest_empty": -3.56}}, "dipole_e_Å": 0.0}, {"state": "the arriving gas", "is": "a molecule of SnH₄", "lengths_Å": {"H93–H92": 2.78, "Sn91–H92": 1.71, "Sn91–H93": 1.7}, "stiff_vibrations_per_cm": [1944, 1949, 1950, 1950], "bonded_neighbours_Å": {"Sn91": "H95 1.70, H93 1.70, H92 1.71, H94 1.71", "H92": "Sn91 1.71", "H93": "Sn91 1.70"}, "hirshfeld_charges_e": {"Sn91": 0.37, "H92": -0.09, "H93": -0.09}, "homo_lumo_gap_eV": {"r²SCAN+rVV10": 7.85, "HSE06-D3(BJ)": 8.1}}, {"state": "the path's start", "is": "a minimum", "energy_eV": -0.15, "lengths_Å": {"Sn91–Si5": 4.45, "Sn91–H89": 3.12, "H93–H92": 2.78, "Sn91–H92": 1.71, "Sn91–H93": 1.71, "Si5–H89": 1.5}, "stiff_vibrations_per_cm": [1934, 1941, 1945, 1948, 2147], "bonded_neighbours_Å": {"Si5": "H89 1.50, Si14 2.34, Si18 2.34, Si17 2.35", "H89": "Si5 1.50", "Sn91": "H95 1.71, H92 1.71, H94 1.71, H93 1.71", "H92": "Sn91 1.71", "H93": "Sn91 1.71"}, "hirshfeld_charges_e": {"Si5": 0.06, "H89": -0.07, "Sn91": 0.36, "H92": -0.09, "H93": -0.09}, "gap_eV": {"r²SCAN+rVV10": 1.26, "HSE06-D3(BJ)": 1.68}, "dipole_e_Å": -0.01}, {"state": "saddle 1", "is": "a saddle", "energy_eV": 1.84, "lengths_Å": {"Sn91–Si5": 4.44, "Sn91–H89": 3.1, "H93–H92": 1.38, "Sn91–H92": 1.9, "Sn91–H93": 1.73, "Si5–H89": 1.49}, "angles_deg": {"H92–Sn91–Si5": 72, "H93–Sn91–Si5": 52, "H89–Si5–Sn91": 22, "H92–Sn91–H89": 70, "H93–Sn91–H89": 58, "Si5–H89–Sn91": 148, "Sn91–H92–H93": 61, "Sn91–H93–H92": 74}, "imaginary_wavenumber_per_cm": 1194, "stiff_vibrations_per_cm": [1422, 1855, 1903, 1922, 2157], "bonded_neighbours_Å": {"Si5": "H89 1.49, Si14 2.34, Si18 2.35, Si17 2.35", "H89": "Si5 1.49", "Sn91": "H95 1.71, H94 1.71, H93 1.73, H92 1.90", "H92": "Sn91 1.90", "H93": "Sn91 1.73"}, "hirshfeld_charges_e": {"Si5": 0.06, "H89": -0.07, "Sn91": 0.22, "H92": -0.06, "H93": -0.01}, "gap_eV": {"r²SCAN+rVV10": 1.26, "HSE06-D3(BJ)": 1.68}, "dipole_e_Å": -0.02}, {"state": "intermediate 1", "is": "a minimum", "energy_eV": 0.71, "lengths_Å": {"Sn91–Si5": 4.46, "Sn91–H89": 3.04, "H93–H92": 0.77, "Sn91–H92": 2.34, "Sn91–H93": 2.3, "Si5–H89": 1.5}}, {"state": "intermediate 2", "is": "a minimum", "energy_eV": 0.36, "lengths_Å": {"Sn91–Si5": 4.48, "Sn91–H89": 3.73, "H93–H92": 0.75, "Sn91–H92": 2.83, "Sn91–H93": 2.92, "Si5–H89": 1.49}, "other_bonds_since_the_reactants": "H85–Sn91 formed"}, {"state": "saddle 2", "is": "a saddle", "energy_eV": 0.76, "lengths_Å": {"Sn91–Si5": 3.81, "Sn91–H89": 2.55, "H93–H92": 0.75, "Sn91–H92": 2.8, "Sn91–H93": 2.87, "Si5–H89": 1.5}, "angles_deg": {"H92–Sn91–Si5": 76, "H93–Sn91–Si5": 66, "H89–Si5–Sn91": 27, "H92–Sn91–H89": 62, "H93–Sn91–H89": 51, "Si5–H89–Sn91": 138, "Sn91–H92–H93": 88, "Sn91–H93–H92": 77}, "stiff_vibrations_per_cm": [1688, 1719, 2059, 4265], "bonded_neighbours_Å": {"Si5": "H89 1.50, Si17 2.34, Si14 2.34, Si18 2.35", "H89": "Si5 1.50", "Sn91": "H95 1.77, H94 1.78", "H92": "H93 0.75", "H93": "H92 0.75"}, "hirshfeld_charges_e": {"Si5": 0.06, "H89": -0.08, "Sn91": 0.28, "H92": 0.01, "H93": 0.0}, "gap_eV": {"r²SCAN+rVV10": 1.26, "HSE06-D3(BJ)": 1.68}, "dipole_e_Å": -0.09}, {"state": "intermediate 3", "is": "a minimum", "energy_eV": 0.4, "lengths_Å": {"Sn91–Si5": 3.21, "Sn91–H89": 1.98, "H93–H92": 0.74, "Sn91–H92": 3.65, "Sn91–H93": 4.25, "Si5–H89": 1.57}}, {"state": "intermediate 4", "is": "a minimum", "energy_eV": 0.42, "lengths_Å": {"Sn91–Si5": 3.19, "Sn91–H89": 1.98, "H93–H92": 0.74, "Sn91–H92": 5.67, "Sn91–H93": 5.74, "Si5–H89": 1.57}}, {"state": "saddle 3", "is": "a saddle", "energy_eV": 0.88, "lengths_Å": {"Sn91–Si5": 2.85, "Sn91–H89": 1.73, "H93–H92": 0.74, "Sn91–H92": 5.53, "Sn91–H93": 5.52, "Si5–H89": 2.62}, "angles_deg": {"H92–Sn91–Si5": 155, "H93–Sn91–Si5": 161, "H89–Si5–Sn91": 37, "H92–Sn91–H89": 110, "H93–Sn91–H89": 116, "Si5–H89–Sn91": 79, "Sn91–H92–H93": 86, "Sn91–H93–H92": 87}, "imaginary_wavenumber_per_cm": 486, "stiff_vibrations_per_cm": [1821, 1847, 1853, 4375], "bonded_neighbours_Å": {"Si5": "Si18 2.34, Si14 2.34, Si17 2.34, Sn91 2.85", "H89": "Sn91 1.73", "Sn91": "H95 1.73, H89 1.73, H94 1.73, Si5 2.85", "H92": "H93 0.74", "H93": "H92 0.74"}, "hirshfeld_charges_e": {"Si5": 0.03, "H89": -0.06, "Sn91": 0.2, "H92": 0.0, "H93": 0.0}, "gap_eV": {"r²SCAN+rVV10": 1.26, "HSE06-D3(BJ)": 1.68}, "dipole_e_Å": 0.07}, {"state": "the path's end", "is": "a minimum", "energy_eV": -0.5, "lengths_Å": {"Sn91–Si5": 2.58, "Sn91–H89": 1.71, "H93–H92": 0.74, "Sn91–H92": 6.57, "Sn91–H93": 6.54, "Si5–H89": 3.56}, "stiff_vibrations_per_cm": [1909, 1916, 1919, 4369], "bonded_neighbours_Å": {"Si5": "Si18 2.35, Si14 2.35, Si17 2.35, Sn91 2.58", "H89": "Sn91 1.71", "Sn91": "H89 1.71, H94 1.71, H95 1.71, Si5 2.58", "H92": "H93 0.74", "H93": "H92 0.74"}, "hirshfeld_charges_e": {"Si5": -0.02, "H89": -0.09, "Sn91": 0.29, "H92": 0.0, "H93": 0.0}, "gap_eV": {"r²SCAN+rVV10": 1.27, "HSE06-D3(BJ)": 1.68}, "dipole_e_Å": -0.02}, {"state": "the surface after the step", "is": "a minimum", "lengths_Å": {"Sn91–Si5": 2.58, "Sn91–H89": 1.71, "Si5–H89": 3.56}, "stiff_vibrations_per_cm": [1907, 1916, 1916], "bonded_neighbours_Å": {"Si5": "Si14 2.35, Si18 2.35, Si17 2.35, Sn91 2.58", "H89": "Sn91 1.71", "Sn91": "H95 1.71, H94 1.71, H89 1.71, Si5 2.58"}, "hirshfeld_charges_e": {"Si5": -0.02, "H89": -0.09, "Sn91": 0.29}, "gap_eV": {"r²SCAN+rVV10": 1.26, "HSE06-D3(BJ)": 1.68}, "band_edges_from_the_vacuum_eV": {"r²SCAN+rVV10": {"highest_filled": -5.03, "lowest_empty": -3.77}, "HSE06-D3(BJ)": {"highest_filled": -5.28, "lowest_empty": -3.6}}, "dipole_e_Å": -0.02}, {"state": "the leaving gas", "is": "a molecule of H₂", "lengths_Å": {"H93–H92": 0.74}, "stiff_vibrations_per_cm": [4380], "bonded_neighbours_Å": {"H92": "H93 0.74", "H93": "H92 0.74"}, "hirshfeld_charges_e": {"H92": 0.0, "H93": 0.0}, "homo_lumo_gap_eV": {"r²SCAN+rVV10": 10.86, "HSE06-D3(BJ)": 11.46}}]}, "structures": {"about": "Positions in Å of the reacting groups and the atoms that hold them, with the vacuum along +z. The slab is periodic in its plane, so two bonded atoms may be printed a cell apart. The minima and saddles are r²SCAN+rVV10's.", "the path's start": "Si5 1.93 5.54 17.65; Si14 1.93 3.32 16.89; Si17 0.00 6.65 16.91; Si18 3.85 6.66 16.89; H89 1.95 5.52 19.14; Sn91 1.02 6.85 21.81; H92 -0.34 6.61 20.81; H93 2.04 8.02 21.09; H94 0.52 7.39 23.35; H95 1.87 5.38 21.98", "saddle 1": "Si5 1.92 5.53 17.64; Si14 1.92 3.32 16.88; Si17 0.00 6.65 16.90; Si18 3.85 6.65 16.90; H89 1.92 5.48 19.14; Sn91 2.13 7.01 21.83; H92 0.31 6.74 21.38; H93 1.08 7.53 20.55; H94 1.59 7.62 23.33; H95 2.27 5.31 21.85", "saddle 2": "Si5 1.90 5.55 17.62; Si14 1.93 3.32 16.91; Si17 -0.01 6.66 16.86; Si18 3.85 6.66 16.93; H89 1.80 5.60 19.12; Sn91 3.38 5.74 21.12; H92 0.79 4.80 21.55; H93 0.54 5.33 21.08; H94 3.02 4.71 22.53; H95 3.78 4.32 20.14", "saddle 3": "Si5 1.92 5.54 17.66; Si14 1.92 3.33 16.90; Si17 0.00 6.65 16.90; Si18 3.84 6.65 16.90; H89 1.95 7.12 19.76; Sn91 1.91 5.57 20.51; H92 4.17 5.89 25.55; H93 3.67 5.38 25.74; H94 0.57 4.75 19.78; H95 3.33 4.74 19.96", "the path's end": "Si5 1.93 5.55 17.66; Si14 1.93 3.33 16.89; Si17 0.00 6.66 16.89; Si18 3.84 6.66 16.89; H89 2.06 7.16 20.83; Sn91 1.93 5.56 20.24; H92 5.89 7.42 25.15; H93 5.46 6.98 25.57; H94 0.48 4.88 20.84; H95 3.25 4.67 20.85"}, "run_times": ["relaxations with the learned potential PET-MAD and D3(BJ) (90 atoms): 23 s on 8 vCPUs (AMD EPYC).", "search for the step's paths with the learned potential PET-MAD and D3(BJ) (95 atoms): 3,477 s on 16 vCPUs (AMD EPYC).", "single points of a molecule or a capped cluster in HSE06-D3(BJ), ωB97M-V, r²SCAN+rVV10, in a triple-zeta basis, in PySCF, 9 runs (2 to 19 atoms): 5 to 221 s each on 8 vCPUs (AMD EPYC, Intel Xeon).", "CCSD(T) of a molecule or a capped cluster in a triple-zeta basis, with MP2 in a quadruple-zeta one, in PySCF, 9 runs (2 to 19 atoms): 3 to 470 s each on 8 vCPUs (AMD EPYC, Intel Xeon)."]}